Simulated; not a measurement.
{"title": "Ru dissolved in Os", "series": ["Guests in Os, on the host's site", "Ru in elemental metals, on the host's site"], "method": "Plane-wave PAW DFT in our DFT code, in a neutral periodic cell of the ideal crystal, of fixed size, at 0 K, with no zero-point energy or spin–orbit coupling. The learned potential PET-OMat-S 1.0 proposed starting structures, and gives none of the values. r²SCAN relaxed them with quicker settings: a 3×3×2 k-mesh, a smearing of 0.2 eV, coarser grids, larger cores for a host's late metals, and plane waves that fade out around 390 eV. r²SCAN's energies are single points at those structures, on a 6×6×5 mesh (interpolated from a coarser one) with that cutoff at 570 eV and a search for lower electronic and magnetic states, and are extrapolated from a smearing of 0.1 eV to none. PBEsol, RPBE and optB86b-vdW gave single points on the coarse mesh, with spin only where r²SCAN has moments and with those structures stretched to each one's own lattice, and take r²SCAN's correction for the mesh.", "definitions": "A solution energy is that of putting one guest atom in the crystal, and is positive where that costs energy. The guest comes from hexagonal close-packed Ru. A removed host atom joins the host. A relaxation volume is by how much the defect would swell the crystal at a fixed shape (which the bulk modulus also assumes), from the cell's pressure. The strain energy is roughly what that swelling would take off the solution energy, and hasn't been taken off. A route's highest saddle includes the making of any vacancy, and so is its activation energy in equilibrium, along its easiest direction. Routes and sites that aren't listed aren't compared, and may be lower.", "known_errors": "These solution energies haven't been checked against measurements. In metals, solutes' activation energies by vacancies were on average 6% off the measured ones, and their differences 74%. That misses our mark for the differences. In tests, a final mesh 1.6 times as dense moved 9 solution energies by 0.03 eV on average (0.9% of their size, and 0.06 eV at most). Cells of twice the size moved 15 solution energies by 0.05 eV on average (1.4% of their size, and 0.19 eV at most). VASP in our DFT code's place moved 9 solution energies by 0.01 eV on average (0.3% of their size, and 0.03 eV at most).", "host": {"name": "Os", "structure": "hexagonal close-packed", "space_group": "P6_3/mmc (194)", "r²SCAN lattice constants, Å": [2.738, 2.738, 4.318], "r²SCAN bulk modulus, GPa": 427, "supercell": "96 sites, at least 10.95 Å from their images"}, "sites": {"on the Os site": {"solution energy, eV": {"r²SCAN": -0.03, "PBEsol": -0.04, "RPBE": -0.03, "optB86b-vdW": -0.03}, "agreement": "r²SCAN, PBEsol, RPBE and optB86b-vdW put it from -0.04 to -0.03 eV.", "in r²SCAN": {"guest's nearest atoms' distances, Å": {"Os": [2.67, 2.67, 2.67, 2.68, 2.68, 2.68, 2.74, 2.74, 2.74, 2.74, 2.74, 2.74]}, "guest's Bader charge, e": 0.11, "guest's Bader volume, Å³": 12.8, "guest's moment, μB": 0.0, "relaxation volume, Å³": -0.5, "those distances in the perfect crystal, Å": {"Os": [2.68, 2.68, 2.68, 2.68, 2.68, 2.68, 2.74, 2.74, 2.74, 2.74, 2.74, 2.74]}, "guest's distance from the site, Å": 0.0, "largest move of a host atom, Å": 0.0, "strain energy of the fixed cell, eV": 0.0, "atoms around the guest (x y z from it, Å)": "Os 1.37 -0.79 -2.16; Os -1.37 -0.79 -2.16; Os 1.37 -0.79 2.16; Os 0.00 1.58 -2.16; Os -1.37 -0.79 2.16; Os 0.00 1.58 2.16; Os 1.37 -2.37 0.00; Os -1.37 -2.37 0.00; Os 2.74 0.00 0.00; Os -2.74 0.00 0.00; Os 1.37 2.37 0.00; Os -1.37 2.37 0.00"}}}, "compared": {"each route's highest saddle over the guest on its lowest site, eV": {"by vacancies": {"r²SCAN": 6.45, "PBEsol": 6.71, "RPBE": 6.04, "optB86b-vdW": 6.36}}}, "run_times": ["r²SCAN relaxation of the perfect supercell, in our DFT code (96 atoms): 90 s on 16 vCPUs (AMD EPYC).", "r²SCAN single points at the full cutoff, on the fine mesh with a search for lower electronic states, and on the coarse mesh, in our DFT code, 2 runs (96 atoms): 1,762 to 1,984 s each on 16 vCPUs (AMD EPYC, Intel Xeon).", "single points in PBEsol, RPBE, optB86b-vdW, in our DFT code, 2 runs (96 atoms): 238 to 456 s each on 8 vCPUs (AMD EPYC, Intel Xeon).", "relaxations of a reference crystal or molecule in each functional, in our DFT code, 4 runs (2 atoms): 12 to 20 s each on 8 vCPUs (AMD EPYC).", "a search for single sites' forms with the learned potential PET-OMat-S 1.0, which only proposes structures (96 atoms): 29 s on 4 vCPUs (Intel Xeon).", "r²SCAN relaxations of one site, in our DFT code (96 atoms): 346 s on 8 vCPUs (AMD EPYC)."]}